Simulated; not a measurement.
{"formula": "TiCrCo", "space_group": "Imma", "property": "orbital make-up of the electronic states", "method": {"name": "r²SCAN, with Löwdin's projections of the states", "program": "our DFT code", "known_error": "In our tests on 61 crystals, our DFT code and VASP agreed within 0.05 eV on a centre and 1 point on a share nine times in ten, but another choice of orbitals often changes a share by 10 to 60% of itself, and typically moves a centre by 0.1 eV, or by 0.3 for an early metal's d and 0.7 for a metal's p."}, "notes": ["Our DFT code projects the states on free atoms' orbitals, made orthogonal by Löwdin's method, and our own script averages over energy, so counts and shares are approximate.", "A shell's centre is the mean energy of the middle 80% of its filled states, over all its element's atoms, and its marks are the means around their 10% and 90% points. Its count includes its share of the bonds, so a formally empty shell has one too.", "Energies are from the Fermi level, and states are counted down to −12 eV, or −17 for Ti 3d and Cr 3d. A shell may have gaps between its marks, so its centre is a mean and needn't be a level. Weight in a distant band can pull a mark far out, and the centre too.", "Densities of states are of both spins, and are converged to about 5%, except beside narrow peaks and in dips. Those at the Fermi level are averaged over about 0.1 eV, so beside a steep edge they take in its tail.", "The rest of the states lies in shells that aren't named, such as most elements' outer s, or in no orbital, as between the atoms. Most metals' empty p shells aren't projected on, so their neighbours' counts and shares take in part of that weight.", "The remaining notes are on the crystal's structure and ground state.", "r²SCAN puts the magnetic metals Cr, Fe and Co too low in energy beside many of their compounds, so one that has been made can seem unstable, most of all where that element is among its competing phases.", "r²SCAN can give a metal moments that are too large, or that the real one lacks, and can choose the wrong order."], "caution": "The crystal's structure or ground state is in some doubt; see the notes after the results.", "structure": {"cell": {"a": 4.609, "b": 4.902, "c": 6.866}, "sites": [["Ti", "4e", 0, 0.25, 0.6229], ["Cr", "4c", 0.25, 0.25, 0.25], ["Co", "4a", 0, 0, 0]], "relaxed_in": "r²SCAN", "starting_structure": "a calculated one from the Alexandria database"}, "values": {"filled_shells": {"Ti 3d": {"electrons_per_atom": 2.9, "centre_eV": -1.86, "lower_mark_eV": -3.9, "upper_mark_eV": -0.4}, "Cr 3d": {"electrons_per_atom": 5.2, "centre_eV": -2.25, "lower_mark_eV": -4.0, "upper_mark_eV": -0.6}, "Co 3d": {"electrons_per_atom": 7.8, "centre_eV": -2.34, "lower_mark_eV": -3.8, "upper_mark_eV": -0.8}}, "states_at_the_fermi_level_per_eV_per_atom": 0.8, "mean_states_per_eV_per_atom_in_ranges_from_the_fermi_level": {"−1.5 to 0 eV": 1.14, "−0.3 to 0 eV": 0.75, "0 to 0.3 eV": 1.15, "0 to 1.5 eV": 1.19}, "shares_at_the_fermi_level_percent": {"Ti 3d": 34, "Cr 3d": 30, "Co 3d": 27, "the rest": 10}, "states_at_the_fermi_level_per_eV_per_atom_of_its_element": {"Ti 3d": 0.81, "Cr 3d": 0.71, "Co 3d": 0.64}}, "ground_state": {"method": "r²SCAN", "program": "our DFT code", "energy_above_hull_meV_per_atom": 214, "magnetic_order": "antiferromagnetic"}, "notes_on_the_results": {"notes": ["Within 1.5 eV of the Fermi level the density of states, per eV and atom and averaged over about 0.1 eV, is highest (1.47) at the upper end of that range. Within 1.5 eV of the Fermi level it is lowest (0.74) at −0.10 eV.", "The remaining notes are on the crystal's structure and ground state.", "In its magnetic order, a distortion strains the crystal by up to 0.9%, which is averaged out in the structure that is given."]}, "run_times": {"this_property": ["Our DFT code, r²SCAN single point with density of states (6 atoms, 891 k-points, 5,491-point k-mesh for the density of states, spin-polarised): 4.0 min on 16 vCPUs (Intel Xeon)."]}}